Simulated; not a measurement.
{"material": "amorphous Ge₀.₆Al₀.₄O₁.₈ on Si", "family": "amorphous insulators on silicon, germanium and other cubic channels", "design": {"channel": "Si", "host": "Ge", "guest": "Al", "share": 0.4, "nitrogen": 0}, "what": "one periodic stack of amorphous Ge₀.₆Al₀.₄O₁.₈ and Si(001), with two interfaces", "formula": "Al18Ge27O97Si88", "method": "A stack is periodic, with two abrupt interfaces on Si(001), and has no native oxide, interlayer, hydrogen or fixed charge. The insulator has just enough extra anions to take the electrons of the faces' cut bonds. The insulator was melted and quenched between the faces by the learned potential PET-MAD, with every mass set to 25 u, under restraints that keep the channel whole, its back bonds free of anions, the anions apart and the film unpolarised. Then r²SCAN relaxed it for up to about eight steps at one k-point, with the channel's inner planes held, and lined up the two sides by the potentials at their atoms. The insulator's edges are medians over 6 cells of the glass alone, which PET-MAD quenched and r²SCAN relaxed. They are from PBE0 with 1/ε∞ of exact exchange, in one snapshot of PET-MAD's zero-point and 300 K vibrations. The channel's edges are HSE06's at r²SCAN's lattice, with the valence edge raised as spin–orbit coupling raises r²SCAN's. The code is our DFT code, but for the channel's lattice and spin–orbit shift and the glass's ε∞, which are VASP's.", "check_against_measurements": {"summary": "This method failed its check, against internal photoemission from one group on 12 channels and photoemission from seven groups on silicon. Between channels, a change in the insulator's conduction edge over the channel's valence edge was 0.68 eV off (root mean square), where 0.5 was allowed and predicting no change gives 0.70. A change of insulator was 0.69 eV off for electrons, against 0.64, and 0.87 for holes, against 0.92. Without silica, both were about twice as far off as predicting no change. Against internal photoemission, the conduction edges of insulators other than silica lay 0.5 eV too low on silicon, on average, and 0.5 eV too high on germanium. Barriers for holes were 0.7 eV too high on average, and Al₂O₃'s and HfO₂'s on silicon 0.9 to 2.3 eV too high. Nine of the alloy channels weren't compared, SiGe among them. The channel's gap, which the barrier for electrons subtracts, is unchecked, as are the density, the permittivity and the bonds.", "properties": {}}, "caveats": ["The potential feels no long-range field, and it sets where the ions near the interface end up, and so the interface's dipole. Melting eight pairs again in r²SCAN moved their mean barriers by up to 0.7 eV, and the standard errors leave that out.", "A stack has a gap if r²SCAN gives it over 0.3 eV at its one k-point. The others are averaged in, and the mean is unsound if they are the majority.", "By our own rule, a cell is partly crystallised if its cations' strongest Bragg peak is over half a perfect crystal's. Glassy ones have 0.15 to 0.4 of it, and some lie between.", "The hybrid's gaps of these glasses can miss those of real films by about 2 eV either way. Silica's is 9.9 eV against a measured 8.9 (Afanas'ev and Stesmans, 2000)."], "this_stack": {"electron_barrier_ev": 1.706, "hole_barrier_ev": 3.839, "r2scan_gap_at_one_k_point_ev": 0.401}, "mean_of_all_stacks": {"electron_barrier_ev": null, "hole_barrier_ev": null, "percent_with_a_gap": 10.0}, "partly_crystallised": false, "strongest_bragg_peak_of_the_cations": 0.246, "mean_atom_of_the_channel_faces": {"bonds_to_insulator_anions": 2.062, "bonds_to_insulator_cations": 0.0, "bonds_along_the_face": 0.0, "share_with_under_four_bonds": 0.0}, "largest_force_left_ev_angstrom": 0.126, "quench_ps": 14.4, "structure_from_learned_potential": {"lattice_angstrom": [[10.88, 0.0, 0.0], [0.0, 10.88, 0.0], [0.0, 0.0, 32.366]], "sites_fractional": [["Si", 0.0214, 0.0249, 0.4213], ["Si", 0.2281, 0.2353, 0.424], ["Si", 0.9794, 0.4757, 0.4219], ["Si", 0.275, 0.7481, 0.4249], ["Si", 0.4709, 0.9691, 0.423], ["Si", 0.7725, 0.2729, 0.4158], ["Si", 0.535, 0.5087, 0.4233], ["Si", 0.7327, 0.7275, 0.4255], ["Si", 0.1241, 0.3725, 0.3788], ["Si", 0.3705, 0.1219, 0.3811], ["Si", 0.1291, 0.8685, 0.3833], ["Si", 0.3842, 0.6156, 0.3805], ["Si", 0.6305, 0.3778, 0.375], ["Si", 0.8814, 0.1252, 0.3767], ["Si", 0.6242, 0.8702, 0.3813], ["Si", 0.8743, 0.6242, 0.3802], ["Si", 0.0015, 0.2521, 0.335], ["Si", 0.2481, 0.9967, 0.3378], ["Si", 0.0009, 0.7507, 0.3387], ["Si", 0.2513, 0.4991, 0.3378], ["Si", 0.4977, 0.2471, 0.3378], ["Si", 0.7483, 0.9979, 0.3381], ["Si", 0.5006, 0.7482, 0.3372], ["Si", 0.7539, 0.5042, 0.335], ["Si", 0.125, 0.125, 0.2941], ["Si", 0.375, 0.375, 0.2941], ["Si", 0.125, 0.625, 0.2941], ["Si", 0.375, 0.875, 0.2941], ["Si", 0.625, 0.125, 0.2941], ["Si", 0.875, 0.375, 0.2941], ["Si", 0.625, 0.625, 0.2941], ["Si", 0.875, 0.875, 0.2941], ["Si", 0.0, 0.0, 0.2521], ["Si", 0.25, 0.25, 0.2521], ["Si", 0.0, 0.5, 0.2521], ["Si", 0.25, 0.75, 0.2521], ["Si", 0.5, 0.0, 0.2521], ["Si", 0.75, 0.25, 0.2521], ["Si", 0.5, 0.5, 0.2521], ["Si", 0.75, 0.75, 0.2521], ["Si", 0.125, 0.375, 0.2101], ["Si", 0.375, 0.125, 0.2101], ["Si", 0.125, 0.875, 0.2101], ["Si", 0.375, 0.625, 0.2101], ["Si", 0.625, 0.375, 0.2101], ["Si", 0.875, 0.125, 0.2101], ["Si", 0.625, 0.875, 0.2101], ["Si", 0.875, 0.625, 0.2101], ["Si", 0.0, 0.25, 0.1681], ["Si", 0.25, 0.0, 0.1681], ["Si", 0.0, 0.75, 0.1681], ["Si", 0.25, 0.5, 0.1681], ["Si", 0.5, 0.25, 0.1681], ["Si", 0.75, 0.0, 0.1681], ["Si", 0.5, 0.75, 0.1681], ["Si", 0.75, 0.5, 0.1681], ["Si", 0.125, 0.125, 0.1261], ["Si", 0.375, 0.375, 0.1261], ["Si", 0.125, 0.625, 0.1261], ["Si", 0.375, 0.875, 0.1261], ["Si", 0.625, 0.125, 0.1261], ["Si", 0.875, 0.375, 0.1261], ["Si", 0.625, 0.625, 0.1261], ["Si", 0.875, 0.875, 0.1261], ["Si", 0.0007, 0.0041, 0.0817], ["Si", 0.2419, 0.2562, 0.0847], ["Si", 0.9954, 0.5092, 0.0852], ["Si", 0.2496, 0.7475, 0.0827], ["Si", 0.4942, 0.009, 0.0846], ["Si", 0.7516, 0.2491, 0.0829], ["Si", 0.5066, 0.5026, 0.083], ["Si", 0.7374, 0.7612, 0.0853], ["Si", 0.1337, 0.4004, 0.044], ["Si", 0.3568, 0.1232, 0.0434], ["Si", 0.118, 0.8671, 0.0401], ["Si", 0.3918, 0.6364, 0.041], ["Si", 0.6347, 0.3789, 0.0399], ["Si", 0.8834, 0.14, 0.0379], ["Si", 0.6291, 0.8991, 0.0422], ["Si", 0.8698, 0.6423, 0.0482], ["Si", 0.0001, 0.2985, 0.0009], ["Si", 0.2586, 0.9746, 0.9969], ["Si", 0.9636, 0.7645, 0.9987], ["Si", 0.2921, 0.4888, 0.0003], ["Si", 0.4749, 0.2627, 0.0063], ["Si", 0.7776, 0.9925, 0.9958], ["Si", 0.491, 0.7939, 0.0001], ["Si", 0.756, 0.4352, 0.9791], ["O", 0.4125, 0.238, 0.8276], ["O", 0.2578, 0.5496, 0.9565], ["O", 0.4547, 0.1986, 0.742], ["O", 0.2501, 0.3672, 0.7745], ["Al", 0.4779, 0.0232, 0.517], ["O", 0.9288, 0.7711, 0.6268], ["O", 0.2805, 0.6767, 0.8833], ["Al", 0.9092, 0.8624, 0.4947], ["O", 0.6406, 0.712, 0.7346], ["O", 0.8277, 0.6082, 0.6815], ["O", 0.7256, 0.0539, 0.9534], ["O", 0.5607, 0.0402, 0.8471], ["Al", 0.2897, 0.7766, 0.6124], ["O", 0.2303, 0.1201, 0.7792], ["O", 0.4848, 0.9933, 0.6851], ["Al", 0.6385, 0.3873, 0.6415], ["Al", 0.5053, 0.2445, 0.578], ["Ge", 0.7993, 0.3191, 0.5809], ["O", 0.3744, 0.8821, 0.9883], ["O", 0.2988, 0.626, 0.7946], ["O", 0.035, 0.5233, 0.4648], ["Ge", 0.2173, 0.9597, 0.7829], ["Ge", 0.8904, 0.1754, 0.8674], ["O", 0.8331, 0.1217, 0.5172], ["O", 0.7183, 0.4648, 0.7481], ["O", 0.5038, 0.409, 0.6013], ["Ge", 0.5888, 0.199, 0.8452], ["O", 0.6306, 0.6195, 0.4355], ["Ge", 0.9053, 0.7633, 0.68], ["Ge", 0.599, 0.4397, 0.7852], ["O", 0.8037, 0.4394, 0.6185], ["Al", 0.1592, 0.5272, 0.5925], ["O", 0.7482, 0.3549, 0.5308], ["Ge", 0.685, 0.5772, 0.7094], ["O", 0.4693, 0.4528, 0.7525], ["O", 0.2837, 0.3119, 0.4615], ["O", 0.918, 0.3241, 0.8527], ["Ge", 0.5045, 0.0469, 0.7332], ["O", 0.0533, 0.9772, 0.7833], ["O", 0.3726, 0.8591, 0.4347], ["O", 0.4306, 0.8592, 0.6159], ["Al", 0.6258, 0.6473, 0.9287], ["Ge", 0.3168, 0.5106, 0.7594], ["Ge", 0.8304, 0.2713, 0.7059], ["Al", 0.9826, 0.1513, 0.5336], ["Ge", 0.0177, 0.1309, 0.6291], ["Al", 0.9524, 0.0018, 0.7385], ["O", 0.0287, 0.9526, 0.6934], ["O", 0.7208, 0.3213, 0.9499], ["O", 0.9356, 0.8264, 0.8565], ["O", 0.3204, 0.4271, 0.8784], ["Al", 0.987, 0.5368, 0.9365], ["O", 0.9395, 0.2416, 0.5819], ["Ge", 0.6486, 0.1871, 0.9343], ["Ge", 0.0405, 0.4425, 0.8578], ["O", 0.5976, 0.5182, 0.6701], ["Al", 0.1474, 0.6273, 0.6842], ["O", 0.1956, 0.3736, 0.596], ["O", 0.6437, 0.2922, 0.8056], ["O", 0.1022, 0.2542, 0.5205], ["O", 0.6546, 0.009, 0.7464], ["O", 0.7214, 0.1826, 0.8831], ["O", 0.3781, 0.5145, 0.5302], ["O", 0.4291, 0.9668, 0.7755], ["O", 0.8873, 0.1468, 0.7302], ["Ge", 0.8513, 0.6929, 0.8601], ["Ge", 0.3449, 0.5575, 0.9098], ["O", 0.5171, 0.0279, 0.465], ["O", 0.3814, 0.3708, 0.99], ["O", 0.0103, 0.6724, 0.9639], ["O", 0.252, 0.876, 0.8259], ["O", 0.2442, 0.6637, 0.4652], ["Ge", 0.3556, 0.275, 0.8792], ["O", 0.9348, 0.9788, 0.4569], ["Ge", 0.7088, 0.2115, 0.5067], ["O", 0.215, 0.763, 0.6611], ["O", 0.5717, 0.7629, 0.9607], ["O", 0.3682, 0.2783, 0.5411], ["Ge", 0.4386, 0.5434, 0.5781], ["O", 0.862, 0.073, 0.8284], ["Al", 0.9277, 0.9331, 0.8175], ["O", 0.6935, 0.7091, 0.8828], ["O", 0.5663, 0.5412, 0.8241], ["O", 0.1255, 0.1284, 0.4352], ["Ge", 0.5221, 0.9165, 0.8163], ["Ge", 0.8467, 0.8772, 0.595], ["Al", 0.3811, 0.3863, 0.4968], ["O", 0.1712, 0.1185, 0.586], ["O", 0.876, 0.3703, 0.4329], ["O", 0.5232, 0.1751, 0.9691], ["O", 0.6881, 0.2252, 0.454], ["O", 0.6557, 0.8367, 0.8011], ["O", 0.9142, 0.0179, 0.6089], ["Ge", 0.1815, 0.9056, 0.6882], ["Ge", 0.1073, 0.6368, 0.4955], ["O", 0.9199, 0.5783, 0.8889], ["Ge", 0.1896, 0.9834, 0.5507], ["O", 0.4416, 0.1297, 0.6066], ["O", 0.5695, 0.1643, 0.531], ["O", 0.7938, 0.8658, 0.6962], ["O", 0.477, 0.7765, 0.8393], ["Al", 0.1251, 0.1388, 0.9285], ["O", 0.1103, 0.5767, 0.5448], ["O", 0.0907, 0.2352, 0.9698], ["O", 0.8711, 0.8772, 0.9845], ["O", 0.3038, 0.6124, 0.6038], ["O", 0.074, 0.4257, 0.9127], ["O", 0.845, 0.8444, 0.5439], ["O", 0.4997, 0.5535, 0.9211], ["O", 0.6635, 0.2583, 0.6032], ["O", 0.7931, 0.7816, 0.4655], ["O", 0.2507, 0.5455, 0.7123], ["O", 0.0426, 0.7764, 0.4897], ["Al", 0.3164, 0.73, 0.8345], ["O", 0.5505, 0.6579, 0.581], ["O", 0.0453, 0.0023, 0.529], ["O", 0.1933, 0.0168, 0.9558], ["O", 0.0284, 0.7074, 0.7084], ["O", 0.4981, 0.431, 0.4631], ["O", 0.939, 0.3754, 0.6908], ["O", 0.7884, 0.6466, 0.8139], ["O", 0.6913, 0.2828, 0.683], ["Al", 0.4064, 0.0145, 0.6397], ["O", 0.243, 0.1797, 0.8941], ["Ge", 0.3376, 0.2354, 0.7774], ["O", 0.3185, 0.0251, 0.5232], ["O", 0.8619, 0.8937, 0.7681], ["Al", 0.6321, 0.6867, 0.8292], ["Al", 0.9182, 0.4928, 0.6546], ["Ge", 0.2121, 0.2605, 0.5592], ["O", 0.0686, 0.5492, 0.6404], ["O", 0.9844, 0.1127, 0.9045], ["O", 0.2502, 0.0036, 0.6537], ["O", 0.5159, 0.2462, 0.8939], ["O", 0.2463, 0.8814, 0.7362], ["O", 0.1992, 0.8444, 0.5757], ["Ge", 0.5636, 0.8193, 0.5841], ["O", 0.9124, 0.42, 0.9806], ["Ge", 0.7165, 0.8562, 0.7465], ["O", 0.6918, 0.8619, 0.6126], ["O", 0.7397, 0.5646, 0.9568], ["O", 0.5451, 0.895, 0.5388]]}, "structure_after_r2scan": {"lattice_angstrom": [[10.88, 0.0, 0.0], [0.0, 10.88, 0.0], [0.0, 0.0, 32.366]], "sites_fractional": [["Si", 0.0176, 0.0202, 0.4195], ["Si", 0.2223, 0.2311, 0.4222], ["Si", 0.9753, 0.4695, 0.4211], ["Si", 0.2714, 0.7447, 0.4236], ["Si", 0.469, 0.9633, 0.4215], ["Si", 0.768, 0.2689, 0.4145], ["Si", 0.5315, 0.5051, 0.422], ["Si", 0.7276, 0.7247, 0.4249], ["Si", 0.1205, 0.3706, 0.3773], ["Si", 0.3699, 0.1199, 0.3805], ["Si", 0.1268, 0.8652, 0.382], ["Si", 0.3811, 0.6122, 0.3795], ["Si", 0.6272, 0.3751, 0.3738], ["Si", 0.8769, 0.1221, 0.3757], ["Si", 0.6227, 0.8673, 0.3797], ["Si", 0.8729, 0.6225, 0.3801], ["Si", 0.9982, 0.249, 0.3349], ["Si", 0.2468, 0.9947, 0.3379], ["Si", 0.999, 0.7483, 0.3382], ["Si", 0.249, 0.4972, 0.3372], ["Si", 0.4954, 0.2449, 0.3372], ["Si", 0.746, 0.9956, 0.3372], ["Si", 0.4981, 0.7454, 0.3371], ["Si", 0.7525, 0.5027, 0.3354], ["Si", 0.125, 0.125, 0.2941], ["Si", 0.375, 0.375, 0.2941], ["Si", 0.125, 0.625, 0.2941], ["Si", 0.375, 0.875, 0.2941], ["Si", 0.625, 0.125, 0.2941], ["Si", 0.875, 0.375, 0.2941], ["Si", 0.625, 0.625, 0.2941], ["Si", 0.875, 0.875, 0.2941], ["Si", 0.0, 0.0, 0.2521], ["Si", 0.25, 0.25, 0.2521], ["Si", 0.0, 0.5, 0.2521], ["Si", 0.25, 0.75, 0.2521], ["Si", 0.5, 0.0, 0.2521], ["Si", 0.75, 0.25, 0.2521], ["Si", 0.5, 0.5, 0.2521], ["Si", 0.75, 0.75, 0.2521], ["Si", 0.125, 0.375, 0.2101], ["Si", 0.375, 0.125, 0.2101], ["Si", 0.125, 0.875, 0.2101], ["Si", 0.375, 0.625, 0.2101], ["Si", 0.625, 0.375, 0.2101], ["Si", 0.875, 0.125, 0.2101], ["Si", 0.625, 0.875, 0.2101], ["Si", 0.875, 0.625, 0.2101], ["Si", 0.0, 0.25, 0.1681], ["Si", 0.25, 0.0, 0.1681], ["Si", 0.0, 0.75, 0.1681], ["Si", 0.25, 0.5, 0.1681], ["Si", 0.5, 0.25, 0.1681], ["Si", 0.75, 0.0, 0.1681], ["Si", 0.5, 0.75, 0.1681], ["Si", 0.75, 0.5, 0.1681], ["Si", 0.125, 0.125, 0.1261], ["Si", 0.375, 0.375, 0.1261], ["Si", 0.125, 0.625, 0.1261], ["Si", 0.375, 0.875, 0.1261], ["Si", 0.625, 0.125, 0.1261], ["Si", 0.875, 0.375, 0.1261], ["Si", 0.625, 0.625, 0.1261], ["Si", 0.875, 0.875, 0.1261], ["Si", 0.9994, 0.0034, 0.0818], ["Si", 0.2429, 0.254, 0.0847], ["Si", 0.9995, 0.5039, 0.085], ["Si", 0.2503, 0.7446, 0.0832], ["Si", 0.4956, 0.0067, 0.0844], ["Si", 0.752, 0.2466, 0.0828], ["Si", 0.5073, 0.5009, 0.0826], ["Si", 0.7356, 0.7609, 0.085], ["Si", 0.1325, 0.3934, 0.0426], ["Si", 0.3558, 0.1191, 0.0435], ["Si", 0.1156, 0.8622, 0.042], ["Si", 0.3882, 0.6312, 0.0407], ["Si", 0.6325, 0.3716, 0.0398], ["Si", 0.8811, 0.1366, 0.0369], ["Si", 0.6266, 0.8945, 0.0409], ["Si", 0.8806, 0.6487, 0.0509], ["Si", 0.9964, 0.2939, 0.9998], ["Si", 0.2553, 0.9688, 0.9992], ["Si", 0.9645, 0.7624, 0.9979], ["Si", 0.2903, 0.4821, 0.0003], ["Si", 0.4739, 0.2572, 0.0065], ["Si", 0.7759, 0.9876, 0.9956], ["Si", 0.4856, 0.7875, 0.0004], ["Si", 0.7488, 0.422, 0.9782], ["O", 0.4019, 0.2072, 0.8275], ["O", 0.2514, 0.54, 0.9564], ["O", 0.4326, 0.1731, 0.7416], ["O", 0.2427, 0.3456, 0.775], ["Al", 0.4709, 0.0054, 0.5148], ["O", 0.9171, 0.7437, 0.6242], ["O", 0.2554, 0.6437, 0.8786], ["Al", 0.9067, 0.8576, 0.4938], ["O", 0.624, 0.695, 0.7244], ["O", 0.8196, 0.5839, 0.6789], ["O", 0.7207, 0.0421, 0.9527], ["O", 0.5684, 0.0148, 0.8423], ["Al", 0.281, 0.7571, 0.6092], ["O", 0.2057, 0.0973, 0.7823], ["O", 0.4536, 0.9785, 0.6831], ["Al", 0.631, 0.3634, 0.6385], ["Al", 0.4951, 0.2266, 0.5749], ["Ge", 0.7916, 0.2952, 0.5785], ["O", 0.3701, 0.8775, 0.9888], ["O", 0.2951, 0.6078, 0.7891], ["O", 0.0354, 0.5113, 0.4638], ["Ge", 0.1965, 0.9357, 0.7793], ["Ge", 0.8883, 0.1614, 0.8676], ["O", 0.8211, 0.099, 0.5149], ["O", 0.7084, 0.4515, 0.7473], ["O", 0.497, 0.3891, 0.5978], ["Ge", 0.5848, 0.1756, 0.8437], ["O", 0.6259, 0.6164, 0.4342], ["Ge", 0.905, 0.7369, 0.6779], ["Ge", 0.5886, 0.4196, 0.7834], ["O", 0.7964, 0.4158, 0.6157], ["Al", 0.1513, 0.5093, 0.5889], ["O", 0.7407, 0.3338, 0.5287], ["Ge", 0.6743, 0.5533, 0.7062], ["O", 0.463, 0.4301, 0.749], ["O", 0.2747, 0.3093, 0.4598], ["O", 0.913, 0.3125, 0.8557], ["Ge", 0.4805, 0.0215, 0.732], ["O", 0.0335, 0.936, 0.7749], ["O", 0.3688, 0.8557, 0.4329], ["O", 0.4208, 0.8417, 0.6133], ["Al", 0.6099, 0.6344, 0.9288], ["Ge", 0.3109, 0.4848, 0.7567], ["Ge", 0.8259, 0.235, 0.6993], ["Al", 0.9719, 0.1311, 0.5298], ["Ge", 0.0178, 0.1072, 0.6257], ["Al", 0.9221, 0.9523, 0.7313], ["O", 0.0157, 0.9076, 0.688], ["O", 0.7232, 0.3072, 0.948], ["O", 0.9178, 0.8132, 0.8552], ["O", 0.3146, 0.4004, 0.8786], ["Al", 0.9824, 0.5323, 0.936], ["O", 0.9316, 0.2172, 0.5785], ["Ge", 0.6443, 0.1749, 0.9331], ["Ge", 0.0307, 0.4346, 0.8573], ["O", 0.589, 0.493, 0.6666], ["Al", 0.1439, 0.598, 0.681], ["O", 0.1847, 0.3553, 0.5896], ["O", 0.633, 0.2725, 0.804], ["O", 0.0903, 0.2331, 0.5152], ["O", 0.632, 0.9794, 0.7405], ["O", 0.7176, 0.1646, 0.8812], ["O", 0.375, 0.5026, 0.5279], ["O", 0.4091, 0.949, 0.7765], ["O", 0.8787, 0.1073, 0.7221], ["Ge", 0.8347, 0.6795, 0.8602], ["Ge", 0.3292, 0.5364, 0.908], ["O", 0.5198, 0.0157, 0.4638], ["O", 0.3816, 0.3659, 0.9897], ["O", 0.0064, 0.6686, 0.9629], ["O", 0.2265, 0.8461, 0.8214], ["O", 0.242, 0.6602, 0.464], ["Ge", 0.3493, 0.2484, 0.8792], ["O", 0.9318, 0.974, 0.4552], ["Ge", 0.6991, 0.1922, 0.5039], ["O", 0.208, 0.737, 0.6581], ["O", 0.5594, 0.7523, 0.96], ["O", 0.3606, 0.2634, 0.5368], ["Ge", 0.4333, 0.5266, 0.5763], ["O", 0.8732, 0.0661, 0.826], ["Al", 0.9169, 0.9181, 0.8154], ["O", 0.6767, 0.6942, 0.8825], ["O", 0.5485, 0.5185, 0.8225], ["O", 0.1218, 0.1233, 0.4329], ["Ge", 0.5016, 0.8928, 0.8163], ["Ge", 0.8408, 0.8557, 0.5933], ["Al", 0.3775, 0.3769, 0.4941], ["O", 0.166, 0.1004, 0.5802], ["O", 0.8703, 0.3661, 0.4319], ["O", 0.5208, 0.1696, 0.9691], ["O", 0.6825, 0.2165, 0.4516], ["O", 0.618, 0.7986, 0.7954], ["O", 0.9104, 0.9943, 0.6077], ["Ge", 0.1722, 0.881, 0.6835], ["Ge", 0.1037, 0.6298, 0.4933], ["O", 0.9029, 0.5674, 0.8901], ["Ge", 0.1829, 0.9637, 0.5462], ["O", 0.4289, 0.1114, 0.6027], ["O", 0.5604, 0.1473, 0.5288], ["O", 0.8045, 0.8452, 0.7], ["O", 0.4545, 0.7592, 0.8425], ["Al", 0.1163, 0.1227, 0.9294], ["O", 0.1049, 0.5705, 0.5426], ["O", 0.0828, 0.2317, 0.9669], ["O", 0.8716, 0.8739, 0.9843], ["O", 0.2969, 0.5921, 0.6014], ["O", 0.0729, 0.4262, 0.9116], ["O", 0.8411, 0.8241, 0.5423], ["O", 0.4849, 0.5432, 0.9176], ["O", 0.6545, 0.2355, 0.6004], ["O", 0.7857, 0.7824, 0.4645], ["O", 0.2465, 0.5144, 0.7087], ["O", 0.0345, 0.7656, 0.4846], ["Al", 0.2979, 0.7049, 0.8317], ["O", 0.5448, 0.6412, 0.5799], ["O", 0.0348, 0.9811, 0.5265], ["O", 0.1809, 0.0054, 0.9592], ["O", 0.0228, 0.6695, 0.7063], ["O", 0.4943, 0.4228, 0.4608], ["O", 0.9313, 0.3449, 0.686], ["O", 0.7709, 0.6289, 0.8146], ["O", 0.6838, 0.2606, 0.6801], ["Al", 0.3887, 0.9978, 0.6356], ["O", 0.237, 0.1538, 0.8948], ["Ge", 0.3196, 0.2073, 0.7788], ["O", 0.3099, 0.0048, 0.5175], ["O", 0.8287, 0.8787, 0.7715], ["Al", 0.6135, 0.6624, 0.8302], ["Al", 0.9109, 0.469, 0.6521], ["Ge", 0.2032, 0.2427, 0.553], ["O", 0.0615, 0.5241, 0.637], ["O", 0.9767, 0.0941, 0.9053], ["O", 0.23, 0.9773, 0.6459], ["O", 0.5107, 0.219, 0.8926], ["O", 0.2428, 0.8753, 0.7309], ["O", 0.1954, 0.824, 0.5707], ["Ge", 0.5562, 0.8029, 0.5828], ["O", 0.9069, 0.4162, 0.9803], ["Ge", 0.6946, 0.8291, 0.7456], ["O", 0.6851, 0.847, 0.6109], ["O", 0.7215, 0.5524, 0.958], ["O", 0.5368, 0.8779, 0.5372]]}, "definitions": "The barrier for holes is the channel's valence edge less the insulator's, and that for electrons is the insulator's conduction edge less the channel's. By our own rule, the glass's valence edge passes over one filled level for every 20 anions, which in oxides usually puts it 0.2 to 0.7 eV under the highest, and with nitrogen can put it further. Its conduction edge passes over up to as many empty levels that are spread over fewer than ten atoms.", "notes_on_the_results": {"why_null": "Most of this design's stacks have no gap, so charge can cross their interfaces and pin the line-up. The mean barriers are left null, as are those of each stack with no gap."}, "run_times": ["r²SCAN and HSE06 on the channel's crystal in our DFT code (8 atoms): 26 s on 16 vCPUs (Intel Xeon).", "melt, quench and vibrations of the glass with PET-MAD, 6 runs (112 atoms): 2,410 to 2,509 s each on 4 vCPUs (AMD EPYC).", "r²SCAN relaxation of the glass in our DFT code, 6 runs (112 atoms): 117 to 485 s each on 16 vCPUs (AMD EPYC, Intel Xeon).", "levels of the glass in our DFT code, once with HSE06 and twice with dielectric-dependent PBE0, 6 runs (112 atoms): 287 to 1,444 s each on 16 vCPUs (AMD EPYC, Intel Xeon).", "melt and quench of the insulator on the channel with PET-MAD, 10 runs (230 atoms): 515 to 1,377 s each on 16 vCPUs (AMD EPYC, Intel Xeon).", "r²SCAN relaxation of the stack in our DFT code, 10 runs (230 atoms): 91 to 261 s each on 16 vCPUs (AMD EPYC, Intel Xeon)."]}